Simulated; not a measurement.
{"formula": "Ta3W4Mo2", "space_group": "P-3m1", "property": "optical response and colour of a metal", "method": {"name": "r²SCAN", "program": "dft", "known_error": "In our tests on 21 metals, its reflectance near 633 nm missed the measured one by 4 percentage points in the median, but by 19 to 28 in copper, TiN and AuAl₂, and in an earlier test by 38 in VN."}, "notes": ["The spectrum is that of independent particles, without local fields or spin–orbit coupling. The free electrons' damping isn't calculated, but taken as 0.1 eV. The transitions between bands are smeared by 0.1 eV, and their lifetimes, which would smooth peaks and dips, are left out.", "A reflectance is a flat surface's at normal incidence, and the colour is that of its mirror reflection in daylight. They and ε are means over polarisations. The film is free-standing and has that mean ε, and the sunlight is AM1.5G. The sphere is far smaller than the wavelength, and a value for a range is a mean over photon energy.", "The lowest plasmon is taken as the first energy at which ε₁ rises through zero with an ε₂ under 2, or under 5 if that zero is sharp. The strongest peak of energy loss can lie far higher. Over 8 eV ε₁ often grazes zero, so the plasmon can be many eV wide, and another zero could have counted. Its energy hasn't been tested against measurement."], "values": {"unscreened_plasma_energy_of_free_electrons_eV": 6.81, "least_unscreened_plasma_energy_over_polarisations_eV": 6.45, "polarisation_of_plasmon_and_onset": "none, as they are those of the mean ε", "lowest_plasmon_eV": 15.26, "interband_onset_eV": null, "reflectance_percent": {"450 nm": 55, "550 nm": 57, "633 nm": 60, "650 nm": 61}, "permittivity_at_633_nm": {"ε1": -3.7, "ε2": 25}, "interband_ε2": {"0.5 eV": 60, "0.75 eV": 40, "1 eV": 33, "1.25 eV": 32, "1.5 eV": 31, "2 eV": 24, "3 eV": 21, "5 eV": 19}, "plasmonic_quality_−ε1/ε2_at_633_nm": 0.15, "colour_CIELAB": {"L*": 80, "a*": 2, "b*": 2, "C*": 3}, "sunlight_absorbed_by_an_opaque_piece_percent": 35, "daylight_through_a_10_nm_film_percent": 18, "width_of_hyperbolic_range_eV": 0.0, "absorption_of_a_small_sphere_in_water_um2_per_um3": {"400 to 700 nm": 11, "700 to 1350 nm": 4.1}, "mean_interband_ε2_from_800_to_2500_nm": 37}, "structure": {"cell": {"a": 4.531, "c": 8.3}, "sites": [["Ta", "1a", 0, 0, 0], ["Ta", "2d", "1/3", "2/3", 0.4423], ["W", "2c", 0, 0, 0.3339], ["W", "2d", "1/3", "2/3", 0.1108], ["Mo", "2d", "1/3", "2/3", 0.7814]], "relaxed_in": "r²SCAN", "starting_structure": "a calculated one from the Alexandria database"}, "ground_state": {"method": "r²SCAN", "program": "dft", "energy_above_hull_meV_per_atom": 70, "magnetic_order": "none"}, "notes_on_the_results": {"notes": ["The free electrons' plasma energy is 6.81 eV (7.0 across c and 6.5 along c). The mean ε₁ first rises through zero at 2.49 eV, but with an ε₂ of 22 that is too damped to count as a plasmon. The lowest zero that is sharp, or has little loss, is the plasmon at 15.26 eV.", "Up to 8 eV, the mean ε₂ of the transitions between bands has a local peak of 21 at 5.3 eV. It is already over 1 at 0.3 eV, the lowest energy that is looked at, so no onset is given. A clear window, in which it stays under 1 just above the plasmon, is looked for only where the plasmon lies under 5 eV.", "The absorption of a small sphere of it in water has no strong, clear peak between 0.5 and 5 eV, but rises to 25 μm² per μm³ by 5 eV. The sphere's plasmon needs ε₁ near −3.5 and a small ε₂.", "From 2.70 eV to 2.86 eV, ε₁ is negative for one polarisation and positive for another, and that is the widest of several such stretches. But to count as hyperbolic it has to be larger in size than ε₂ in both, and no such range is 0.05 eV wide. Within that stretch it comes nearest at 2.80 eV, where ε is 0.76 + 23i across c and −0.76 + 22i along c."]}, "run_times": {"this_property": ["r²SCAN single point with independent-particle optics (9 atoms, 450 k-points, 153 bands, k·p interpolation between the k-points): 2.4 min on 4 vCPUs (AMD EPYC)."]}}